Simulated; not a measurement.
{"formula": "V2CP", "space_group": "P6_3/mmc", "property": "phonon spectrum", "method": {"name": "harmonic phonons by finite displacements in r²SCAN", "program": "The DFT code for the forces and phonopy 4.13 for the interpolation, with our own scripts for the force constants and sums", "known_error": "In our tests on crystals that r²SCAN makes metals without moments, the entropy at 298 K was typically 2% from the measured one and at worst 13% too low (13 crystals), the highest optical frequency at Γ, without any longitudinal shift, typically 4% and at worst 14% (14), and the zone's boundary wasn't tested."}, "notes": ["The force constants are from frozen waves at 8 distinct wavevectors, on a superlattice that is at least 12 Å across.", "The electrons are smeared by 0.15 eV, which weakens any anomaly that comes from the Fermi surface.", "The sums over the modes are given whether or not the crystal survives to each temperature, and leave out anharmonicity, thermal expansion and the electrons' part.", "The k-points can move a metal's low modes far: in our tests a denser mesh raised one by half in one metal, and made a large imaginary one real in another.", "An instability that the Fermi surface causes between the calculated wavevectors could be missed, as could a weak one to a uniform strain.", "The Debye temperature is that of a Debye spectrum with the same mean frequency, and can lie far from the usual one, which rests on the sound waves.", "The dispersion's lines are in the reciprocal axes of the conventional cell, and run from Γ up to the wave that doubles the primitive cell. A point with * is interpolated, which is least sure for the lowest branches, and can make a real mode imaginary."], "values": {"has_imaginary_modes": false, "highest_frequency_cm-1": 665, "optical_frequencies_at_gamma_cm-1": [167, 167, 196, 196, 215, 271, 271, 280, 335, 335, 362, 362, 376, 376, 442, 596, 599, 631, 631, 641, 641], "frequencies_at_zone_boundary_cm-1": {"A": [96, 96, 96, 96, 131, 131, 245, 245, 245, 245, 335, 335, 348, 348, 348, 348, 415, 415, 600, 600, 636, 636, 636, 636], "M": [199, 213, 223, 223, 240, 242, 245, 279, 294, 295, 304, 322, 322, 343, 358, 393, 395, 400, 568, 571, 628, 636, 657, 665], "L": [205, 205, 226, 226, 238, 238, 270, 270, 287, 287, 313, 313, 335, 335, 377, 377, 399, 399, 570, 570, 632, 632, 661, 661]}, "dispersion_cm-1": {"(ζ, 0, 0)": {"ζ = 0": [0, 0, 0, 167, 167, 196, 196, 215, 271, 271, 280, 335, 335, 362, 362, 376, 376, 442, 596, 599, 631, 631, 641, 641], "ζ = 1/8*": [79, 96, 133, 167, 168, 177, 203, 256, 270, 274, 304, 322, 334, 358, 365, 383, 386, 425, 590, 593, 633, 640, 642, 648], "ζ = 1/4": [145, 171, 180, 189, 199, 220, 224, 262, 281, 295, 301, 331, 332, 350, 373, 392, 394, 398, 576, 585, 634, 641, 654, 660], "ζ = 3/8*": [187, 206, 209, 217, 230, 237, 253, 263, 285, 291, 309, 325, 336, 345, 364, 384, 400, 400, 569, 575, 631, 638, 658, 664], "ζ = 1/2": [199, 213, 223, 223, 240, 242, 245, 279, 294, 295, 304, 322, 322, 343, 358, 393, 395, 400, 568, 571, 628, 636, 657, 665]}, "(ζ, ζ, 0)": {"ζ = 0": [0, 0, 0, 167, 167, 196, 196, 215, 271, 271, 280, 335, 335, 362, 362, 376, 376, 442, 596, 599, 631, 631, 641, 641], "ζ = 1/6*": [161, 178, 201, 201, 212, 227, 243, 262, 276, 294, 299, 337, 339, 350, 373, 383, 395, 397, 572, 582, 638, 646, 655, 657], "ζ = 1/4": [204, 219, 223, 232, 239, 242, 264, 274, 281, 294, 296, 328, 338, 360, 366, 381, 391, 393, 568, 569, 644, 650, 656, 657], "ζ = 1/3*": [224, 230, 230, 240, 243, 243, 275, 275, 275, 304, 304, 304, 342, 367, 374, 374, 386, 386, 564, 568, 654, 654, 654, 654], "ζ = 1/2": [199, 213, 223, 223, 240, 242, 245, 279, 294, 295, 304, 322, 322, 343, 358, 393, 395, 400, 568, 571, 628, 636, 657, 665]}, "(0, 0, ζ)": {"ζ = 0": [0, 0, 0, 167, 167, 196, 196, 215, 271, 271, 280, 335, 335, 362, 362, 376, 376, 442, 596, 599, 631, 631, 641, 641], "ζ = 1/8*": [24, 24, 34, 158, 158, 204, 204, 206, 270, 270, 287, 336, 336, 361, 361, 369, 383, 440, 597, 600, 631, 631, 640, 640], "ζ = 1/4*": [49, 49, 68, 139, 139, 186, 218, 218, 264, 264, 302, 339, 339, 358, 358, 360, 392, 434, 598, 600, 632, 632, 639, 639], "ζ = 3/8*": [72, 72, 100, 118, 118, 160, 232, 232, 256, 256, 319, 343, 343, 349, 353, 353, 403, 425, 600, 601, 634, 634, 638, 638], "ζ = 1/2": [96, 96, 96, 96, 131, 131, 245, 245, 245, 245, 335, 335, 348, 348, 348, 348, 415, 415, 600, 600, 636, 636, 636, 636]}}, "density_of_states": {"bin_width_cm-1": 40, "percent_of_modes": [0, 0, 1, 2, 6, 16, 12, 11, 11, 15, 1, 0, 0, 0, 8, 5, 12]}, "mean_frequency_cm-1": 371, "mean_frequency_by_element_cm-1": {"V": 272, "C": 600, "P": 338}, "debye_temperature_of_the_mean_frequency_K": 711, "widest_gap_cm-1": 116, "branch_groups": [{"branches": 18, "range_cm-1": [0, 442], "kinetic_energy_percent": {"V": 65, "P": 33}}, {"branches": 2, "range_cm-1": [558, 601], "kinetic_energy_percent": {"C": 94}}, {"branches": 4, "range_cm-1": [628, 665], "kinetic_energy_percent": {"C": 94}}], "zero_point_energy_meV_per_atom": 68.9, "vibrational_free_energy_meV_per_atom": {"50 K": 69, "100 K": 68, "200 K": 62, "298 K": 49, "600 K": -27, "1000 K": -183}, "vibrational_entropy_J_per_K_mol_atoms": {"50 K": 0.3, "100 K": 2.3, "200 K": 9.5, "298 K": 16.2, "600 K": 31.2, "1000 K": 43.3}, "isochoric_heat_capacity_J_per_K_mol_atoms": {"50 K": 0.9, "100 K": 6.0, "200 K": 14.7, "298 K": 19.0, "600 K": 23.1, "1000 K": 24.3}, "isochoric_specific_heat_at_298_K_J_per_g_K": 0.524, "mean_on_site_force_constant_N_per_m": {"V": 244, "C": 262, "P": 218}, "rms_displacement_along_one_axis_at_298_K_Å": {"V": 0.054, "C": 0.059, "P": 0.056}, "rms_displacement_along_one_axis_at_0_K_Å": {"V": 0.037, "C": 0.05, "P": 0.042}, "rms_displacement_by_axis_at_298_K_Å": {"V": {"c": 0.051, "perpendicular to c": 0.055}, "C": {"c": 0.062, "perpendicular to c": 0.058}, "P": {"c": 0.052, "perpendicular to c": 0.058}}}, "structure": {"cell": {"a": 3.067, "c": 10.817}, "sites": [["V", "4f", "1/3", "2/3", 0.5984], ["C", "2a", 0, 0, 0], ["P", "2c", "1/3", "2/3", 0.25]], "relaxed_in": "r²SCAN", "starting_structure": "a calculated one from the Materials Project"}, "ground_state": {"method": "r²SCAN", "program": "dft", "energy_above_hull_meV_per_atom": 0, "magnetic_order": "none"}, "notes_on_the_results": {"notes": ["The zone's boundary is listed only where a wave doubles the cell. The softest mode there has 73% of its kinetic energy on V and 19% on P, and moves the atoms mostly perpendicular to c."]}, "run_times": {"this_property": ["r²SCAN single point (8 atoms, 1,536 k-points): 16 s on 4 vCPUs (AMD EPYC).", "r²SCAN single point, 32 runs: from 21 s (8 atoms, 1,536 k-points) to 2.6 min (32 atoms, 384 k-points) on 16 vCPUs (AMD EPYC), summing to 45 min.", "phonopy, phonon spectrum and thermal properties from given force constants (8 atoms): 2 s on 4 vCPUs (AMD EPYC).", "phonopy, phonon density of states from given force constants (8 atoms): 2 s on 4 vCPUs (AMD EPYC).", "phonopy, phonon dispersion from given force constants (8 atoms): 2 s on 4 vCPUs (AMD EPYC).", "Together these used 12 vCPU-hours."]}}